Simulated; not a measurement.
{"formula": "Mg2GeSiN4", "space_group": "Pmn2_1", "property": "spin–orbit splittings at the band edges", "method": {"name": "r²SCAN with spin–orbit coupling", "program": "dft", "known_error": "In our tests on 11 semiconductors with no atom heavier than tellurium, r²SCAN's split-off energies were typically 5% under the measured ones (in Carrier and Wei, arXiv:cond-mat/0403409), while its gaps are usually too narrow, and its spin splittings have had only one test against measurement (Sakano et al., arXiv:1205.3005)."}, "notes": ["The bands, and so the gap, were made self-consistent with spin–orbit coupling, with no atom moved.", "The remaining notes are on the crystal's structure and ground state.", "The gap in r²SCAN is typically 20 to 30% too narrow, by our tests."], "structure": {"cell": {"a": 6.137, "b": 5.701, "c": 5.083}, "sites": [["Mg", "4b", 0.2497, 0.1688, 0], ["Ge", "2a", 0, 0.3494, 0.4904], ["Si", "2a", 0, 0.6569, 0.99], ["N", "2a", 0, 0.377, 0.1261], ["N", "2a", 0, 0.6393, 0.6488], ["N", "4b", 0.2395, 0.8121, 0.0858]], "relaxed_in": "r²SCAN", "starting_structure": "a calculated one from the Alexandria database"}, "values": {"r²SCAN_gap_without_the_coupling_eV": 3.07, "r²SCAN_gap_with_the_coupling_eV": 3.07, "valence_top_at": "Γ", "conduction_bottom_at": "Γ", "valence_spin_splitting_meV": 0, "valence_spin_splitting_coefficient_α_eV_Å": "under 0.05", "conduction_spin_splitting_meV": 0, "conduction_spin_splitting_coefficient_α_eV_Å": "under 0.05"}, "ground_state": {"method": "r²SCAN", "program": "dft", "energy_above_hull_meV_per_atom": 55, "magnetic_order": "none"}, "notes_on_the_results": {"notes": ["Without the coupling, neither edge is a threefold level that lies clear of the other bands, so no split-off energy is given.", "Spins at the valence edge: the band's two branches lie within 1 meV of each other. Near Γ they have no splitting that is linear in k, or one with a coefficient under 0.05 eV Å.", "Spins at the conduction edge: the band's two branches lie within 1 meV of each other. Near Γ they have no splitting that is linear in k, or one with a coefficient under 0.05 eV Å."]}, "run_times": {"this_property": ["r²SCAN+SOC single point with band energies (16 atoms, 54 k-points, with a search for the band edges): 3.9 min on 16 vCPUs (AMD EPYC)."]}}